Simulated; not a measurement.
{"formula": "Na6HgTe4", "space_group": "Imm2", "property": "orbital make-up of the electronic states", "method": {"name": "r²SCAN+rVV10, with Löwdin's projections of the states", "program": "our DFT code", "known_error": "In our tests on 61 crystals, our DFT code and VASP agreed within 0.05 eV on a centre and 1 point on a share nine times in ten, but another choice of orbitals often changes a share by 10 to 60% of itself, and typically moves a centre by 0.1 eV, or by 0.3 for an early metal's d and 0.7 for a metal's p."}, "notes": ["Our DFT code projects the states on free atoms' orbitals, made orthogonal by Löwdin's method, and our own script averages over energy, so counts and shares are approximate.", "A shell's centre is the mean energy of the middle 80% of its filled states, over all its element's atoms, and its marks are the means around their 10% and 90% points. Its count includes its share of the bonds, so a formally empty shell has one too.", "Energies are from the valence-band top, and states are counted down to −17 eV. A shell may have gaps between its marks, so its centre is a mean and needn't be a level. Weight in a distant band can pull a mark far out, and the centre too.", "The shares of the highest filled and the lowest empty state are means over any states that are degenerate with them. Those within 0.3 eV can differ, since a flatter band nearby can outweigh that state.", "These states are calculated without spin–orbit coupling, which would split Hg 5d and Te 5p.", "The remaining notes are on the crystal's structure and ground state.", "Without spin–orbit coupling, a narrow gap in r²SCAN+rVV10 of a compound of Sb, Te, Hg or Tl can be too wide as well as too narrow.", "With spin–orbit coupling a gap in r²SCAN+rVV10 is usually too narrow, so it needn't be nearer the real one than the gap without."], "caution": "Some of these results are doubtful; see the notes after them.", "values": {"filled_shells": {"Hg 5d": {"electrons_per_atom": 10.0, "centre_eV": -6.88, "lower_mark_eV": -7.1, "upper_mark_eV": -6.7}, "Te 5s": {"electrons_per_atom": 1.8, "centre_eV": -10.03, "lower_mark_eV": -11.0, "upper_mark_eV": -8.6}, "Te 5p": {"electrons_per_atom": 5.2, "centre_eV": -1.35, "lower_mark_eV": -2.9, "upper_mark_eV": -0.4}}, "shares_within_0.3_eV_of_the_valence_band_top_percent": {"Te 5p": 97, "Hg 5d": 1, "the rest": 2}, "shares_within_0.3_eV_of_the_conduction_band_bottom_percent": {"Te 5p": 34, "Te 5s": 11, "Hg 5d": 1, "the rest": 54}, "shares_of_the_highest_filled_state_percent": {"Te 5p": 97, "Hg 5d": 2, "the rest": 1}, "shares_of_the_lowest_empty_state_percent": {"Te 5p": 28, "Te 5s": 13, "Hg 5d": 1, "the rest": 58}}, "structure": {"cell": {"a": 4.567, "b": 16.033, "c": 8.964}, "sites": [["Na", "4d", 0, 0.123, 0], ["Na", "4d", 0, 0.3109, 0.2187], ["Na", "4d", 0, 0.3604, 0.8348], ["Hg", "2a", 0, 0, 0.5788], ["Te", "2a", 0, 0, 0.274], ["Te", "2b", 0, 0.5, 0.2743], ["Te", "4d", 0, 0.2455, 0.5321]], "relaxed_in": "r²SCAN+rVV10", "starting_structure": "a calculated one from the Alexandria database"}, "ground_state": {"method": "r²SCAN+rVV10", "program": "our DFT code", "energy_above_hull_meV_per_atom": 29, "magnetic_order": "none"}, "notes_on_the_results": {"notes": ["The rest of the states lies in shells that aren't named, such as most elements' outer s, or in no orbital, as between the atoms. At the conduction-band bottom it is so large that the named shells are a poor description. Most metals' empty p shells aren't projected on, so their neighbours' counts and shares take in part of that weight."]}, "run_times": {"this_property": ["Our DFT code, r²SCAN+rVV10 single point with density of states (11 atoms, 7×7×7 k-mesh, 13×13×13 k-mesh for the density of states): 8.8 min on 16 vCPUs (Intel Xeon)."]}}